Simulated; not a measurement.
{"material": "amorphous Co₇₇B₁₂P₁₁", "nominal_atomic_percent": {"B": 12.0, "Co": 77.0, "P": 11.0}, "how_its_cells_were_made": "The learned potential PET-OMat-S 1.0 cooled 4 melts of about 100 atoms (starting temperature 2400 to 2500 K) at 66 to 69 K/ps, with its pressure corrected to DFT's, to 45% of their starting temperature, and then to 300 K in a few ps. VASP, in r²SCAN at one k-point, with collinear spin from a ferromagnetic start, then relaxed each glass's atoms and volume at 0 K. So fast a quench leaves more disorder than a real glass has, and the composition may really crystallise or unmix.", "cell": "Number 1 of 4. One cell's values scatter about the glass's.", "atoms_in_the_cell": {"B": 12, "Co": 77, "P": 11}, "structure": {"method": "A learned potential's quench, relaxed in r²SCAN by VASP.", "cubic_cell_side_angstrom": 10.068, "positions_angstrom": {"B": [[3.91, 8.68, 7.07], [2.02, 0.88, 3.67], [1.97, 8.06, 4.6], [1.12, 1.4, 6.68], [9.73, 6.13, 9.34], [7.08, 5.03, 4.2], [0.43, 6.85, 7.89], [0.2, 0.21, 3.73], [0.92, 9.79, 7.37], [3.84, 1.24, 3.69], [0.86, 3.3, 1.8], [7.09, 9.36, 3.53]], "Co": [[9.47, 8.08, 6.55], [8.22, 7.04, 8.25], [4.79, 9.4, 8.74], [0.38, 2.03, 4.66], [7.36, 6.45, 5.85], [2.78, 5.2, 4.35], [7.43, 7.32, 3.49], [9.75, 2.8, 7.19], [5.86, 7.83, 7.19], [7.26, 2.9, 1.09], [5.76, 4.47, 2.39], [3.61, 7.61, 3.43], [3.54, 7.22, 5.78], [2.14, 5.51, 7.26], [5.96, 3.26, 9.17], [4.97, 9.61, 2.74], [4.57, 3.23, 4.36], [9.04, 2.68, 2.73], [9.99, 8.85, 8.82], [8.07, 1.96, 8.65], [1.01, 4.07, 5.7], [5.57, 8.27, 4.69], [3.9, 7.0, 8.41], [8.16, 4.88, 2.52], [6.05, 7.48, 9.64], [9.58, 2.79, 0.34], [9.23, 0.51, 6.69], [7.57, 9.03, 5.56], [4.69, 2.25, 6.79], [5.72, 0.96, 0.44], [8.23, 6.71, 0.66], [4.19, 3.16, 0.73], [7.26, 0.97, 2.35], [1.41, 6.65, 3.01], [9.82, 8.23, 4.27], [8.68, 0.57, 0.36], [0.6, 4.39, 3.42], [0.05, 5.16, 1.03], [9.09, 9.34, 2.37], [5.46, 7.08, 1.98], [5.41, 10.02, 6.49], [4.28, 4.4, 7.84], [7.46, 9.56, 7.9], [8.4, 0.85, 4.38], [6.91, 2.92, 3.83], [9.2, 5.89, 4.58], [2.24, 2.82, 7.7], [2.98, 7.32, 1.14], [6.32, 5.52, 8.28], [8.67, 3.69, 5.09], [6.24, 4.16, 5.93], [7.17, 1.81, 6.27], [6.88, 8.9, 1.48], [4.55, 5.46, 0.21], [3.22, 0.75, 1.48], [1.95, 2.56, 0.24], [1.9, 8.1, 7.28], [3.54, 9.59, 4.82], [0.55, 7.77, 0.93], [0.75, 1.28, 2.11], [0.62, 4.25, 8.86], [8.33, 4.56, 9.32], [1.7, 6.45, 9.42], [3.75, 1.51, 9.13], [2.46, 9.05, 9.47], [5.82, 0.87, 4.48], [1.24, 9.82, 5.37], [5.29, 5.92, 4.33], [1.08, 6.57, 5.55], [2.7, 1.84, 5.34], [2.3, 4.82, 1.4], [1.69, 9.11, 2.83], [0.72, 1.18, 8.78], [2.93, 0.35, 7.23], [9.44, 5.35, 6.98], [5.15, 2.09, 2.41], [2.58, 2.75, 2.88]], "P": [[7.78, 3.84, 7.33], [6.69, 5.21, 0.56], [5.09, 5.92, 6.51], [9.37, 6.83, 2.5], [3.27, 3.86, 5.99], [4.52, 8.88, 0.73], [2.75, 4.46, 9.34], [5.98, 1.17, 8.26], [0.82, 9.9, 0.6], [3.92, 5.54, 2.54], [8.03, 8.63, 9.78]]}}, "density": {"method": "The volume that VASP's r²SCAN gave after the learned potential's quench.", "known_error": "Against 31 measured amorphous metals it was 3% high on average, and its root-mean-square error in a change was 9%.", "g_per_cm3": 8.15}}